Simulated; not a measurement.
{"formula": "Hf2AuSi2", "space_group": "P4/mbm", "property": "Mössbauer parameters", "of": {"nucleus": "197Au"}, "method": {"name": "r²SCAN", "program": "dft", "known_error": "Those of linear gold(I) were 11 to 38% too small, and those of square-planar gold(III) up to 1.9 mm/s off, most of all where the measured one is near zero."}, "notes": ["Spin–orbit coupling is left out, which can move the gradients at and beside Hf and Au. In our tests it moved some heavy elements' by next to nothing, and Bi's in Bi₂Se₃ by over half."], "structure": {"cell": {"a": 6.612, "c": 3.851}, "sites": [["Hf", "4g", 0.1749, 0.6749, 0], ["Au", "2b", 0, 0, 0.5], ["Si", "4h", 0.3762, 0.8762, 0.5]], "relaxed_in": "r²SCAN", "starting_structure": "a calculated one from the Alexandria database"}, "values": {"sites": {"Au": {"isomer_shift_mm_per_s": null, "quadrupole_splitting_mm_per_s": -0.66, "Vzz_1e21_V_per_m2": -6.2, "asymmetry": 0, "Vzz_axis": "along c"}}}, "ground_state": {"method": "r²SCAN", "program": "dft", "energy_above_hull_meV_per_atom": 57, "magnetic_order": "none"}, "notes_on_the_results": {"notes": ["The parameters are for atoms at rest. Velocities are for the γ ray of 77.3 keV. The splitting has the sign of eQVzz, for the ground level's tabulated quadrupole moment Q of +547 mb (Stone, IAEA, INDC(NDS)-0833, 2021).", "At Au the isomer shift comes out as +1.78 mm/s.", "By Löwdin's projections in the DFT code, Au's d orbitals hold 9.49 electrons, and dxy + dx²−y² − (dxz + dyz)/2 − dz² is −0.06, with z along the axis of Vzz. These counts move charge from anions to cations, so they compare only between sites with like neighbours, and to about 0.03 electron. A positive imbalance makes Vzz more positive, but uneven p orbitals, which aren't counted, often outweigh it.", "The isomer shift is against a source in Pt, from the density at the nucleus by a straight line that is fitted to the measured shifts of 12 sites. It misses those by nearly a fifth of their range, so the shift isn't given as a value."]}, "run_times": {"this_property": ["r²SCAN single point with electric field gradients (10 atoms, 2,268 k-points): 58 s on 4 vCPUs (Intel Xeon).", "r²SCAN single point with electric field gradients on a coarser k-mesh as a check (10 atoms, 1,078 k-points): 58 s on 4 vCPUs (Intel Xeon).", "r²SCAN single point (10 atoms, 512 k-points): 33 s on 4 vCPUs (AMD EPYC).", "Together these used 9.9 vCPU-minutes."]}}